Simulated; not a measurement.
{"formula": "Y2Co3Ga5", "space_group": "Ibam", "property": "orbital make-up of the electronic states", "method": {"name": "r²SCAN, with Löwdin's projections of the states", "program": "our DFT code", "known_error": "In our tests on 61 crystals, our DFT code and VASP agreed within 0.05 eV on a centre and 1 point on a share nine times in ten, but another choice of orbitals often changes a share by 10 to 60% of itself, and typically moves a centre by 0.1 eV, or by 0.3 for an early metal's d and 0.7 for a metal's p."}, "notes": ["Our DFT code projects the states on free atoms' orbitals, made orthogonal by Löwdin's method, and our own script averages over energy, so counts and shares are approximate.", "A shell's centre is the mean energy of the middle 80% of its filled states, over all its element's atoms, and its marks are the means around their 10% and 90% points. Its count includes its share of the bonds, so a formally empty shell has one too.", "Energies are from the Fermi level, and states are counted down to −12 eV, or −17 for Y 4d, Ga 4s and Ga 4p. A shell may have gaps between its marks, so its centre is a mean and needn't be a level. Weight in a distant band can pull a mark far out, and the centre too.", "Densities of states are of both spins, and are converged to about 5%, except beside narrow peaks and in dips. Those at the Fermi level are averaged over about 0.1 eV, so beside a steep edge they take in its tail.", "The rest of the states lies in shells that aren't named, such as most elements' outer s, or in no orbital, as between the atoms. Most metals' empty p shells aren't projected on, so their neighbours' counts and shares take in part of that weight.", "The d shell of Y is wide enough to take in part of the neighbours' states, so its weight in the filled states and at the Fermi level can be too high.", "The remaining notes are on the crystal's structure and ground state.", "r²SCAN puts the magnetic metals Cr, Fe and Co too low in energy beside many of their compounds, so one that has been made can seem unstable, most of all where that element is among its competing phases.", "r²SCAN can give a metal moments that are too large, or that the real one lacks, and can choose the wrong order."], "values": {"filled_shells": {"Y 4d": {"electrons_per_atom": 2.2, "centre_eV": -2.42, "lower_mark_eV": -6.7, "upper_mark_eV": -0.4}, "Co 3d": {"electrons_per_atom": 7.9, "centre_eV": -1.64, "lower_mark_eV": -3.0, "upper_mark_eV": -0.5}, "Ga 4s": {"electrons_per_atom": 1.1, "centre_eV": -6.57, "lower_mark_eV": -9.4, "upper_mark_eV": -2.7}, "Ga 4p": {"electrons_per_atom": 2.3, "centre_eV": -3.0, "lower_mark_eV": -7.3, "upper_mark_eV": -0.7}}, "states_at_the_fermi_level_per_eV_per_atom": 0.37, "mean_states_per_eV_per_atom_in_ranges_from_the_fermi_level": {"−1.5 to 0 eV": 1.08, "−0.3 to 0 eV": 0.59, "0 to 0.3 eV": 0.34, "0 to 1.5 eV": 0.46}, "shares_at_the_fermi_level_percent": {"Co 3d": 50, "Ga 4p": 26, "Y 4d": 19, "Ga 4s": 2, "the rest": 4}, "states_at_the_fermi_level_per_eV_per_atom_of_its_element": {"Y 4d": 0.34, "Co 3d": 0.61, "Ga 4s": 0.013, "Ga 4p": 0.19}}, "structure": {"cell": {"a": 9.636, "b": 12.345, "c": 5.472}, "sites": [["Y", "8j", 0.2252, 0.3586, 0], ["Co", "4a", 0, 0, 0.25], ["Co", "8j", 0.0861, 0.648, 0], ["Ga", "4b", 0.5, 0, 0.25], ["Ga", "8g", 0, 0.2072, 0.25], ["Ga", "8j", 0.1786, 0.0888, 0]], "relaxed_in": "r²SCAN", "starting_structure": "a calculated one from the Open Quantum Materials Database"}, "ground_state": {"method": "r²SCAN", "program": "our DFT code", "energy_above_hull_meV_per_atom": 44, "magnetic_order": "ferrimagnetic"}, "notes_on_the_results": {"notes": ["Within 1.5 eV of the Fermi level the density of states, per eV and atom and averaged over about 0.1 eV, is highest (1.48) at the lower end of that range. Within 1.5 eV of the Fermi level it is lowest (0.33) at +0.15 eV."]}, "run_times": {"this_property": ["Our DFT code, r²SCAN single point with density of states (20 atoms, 8×8×8 k-mesh, 14×14×14 k-mesh for the density of states, spin-polarised): 25 min on 16 vCPUs (Intel Xeon)."]}}